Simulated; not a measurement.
{"formula": "Ti12PdIn3", "space_group": "P4/mmm", "property": "Bader charges", "method": {"name": "r²SCAN, with Bader's analysis of the density", "program": "our DFT code", "known_error": "In our tests on over 100 crystals, our DFT code's and VASP's mean charges of an element differed by 0.01 e in the median, and by about 0.3 e at most, in perchlorates, where our DFT code's match a calculation with all the electrons."}, "notes": ["Sites are numbered by element in the order of the structure's list, and are given only where an element's atoms differ by 0.05 e or more.", "A Bader charge is not an oxidation state: in a salt it's usually smaller, and in an alloy it also counts how the atoms share the space.", "Our own script averages the atoms' charges, and gives any maximum of the density on a bond between two like atoms of a non-metal or metalloid to those atoms.", "Electrons between the atoms, as in an electride, count as an atom's unless the density has a maximum there.", "The remaining notes are on the crystal's structure and ground state.", "r²SCAN can give a metal moments that are too large, or that the real one lacks, and can choose the wrong order."], "caution": "The crystal's structure or ground state is in some doubt; see the notes after the results.", "structure": {"cell": {"a": 4.206, "c": 16.245}, "sites": [["Ti", "1a", 0, 0, 0], ["Ti", "1b", 0, 0, 0.5], ["Ti", "2g", 0, 0, 0.2385], ["Ti", "4i", 0, 0.5, 0.1132], ["Ti", "4i", 0, 0.5, 0.3701], ["Pd", "1c", 0.5, 0.5, 0], ["In", "1d", 0.5, 0.5, 0.5], ["In", "2h", 0.5, 0.5, 0.2415]], "relaxed_in": "r²SCAN", "starting_structure": "a calculated one from the Alexandria database"}, "values": {"mean_charges_e": {"Ti": 0.61, "Pd": -2.35, "In": -1.68}, "charges_of_unlike_sites_e": {"Ti1": 0.57, "Ti2": 0.57, "Ti3": 0.57, "Ti4": 0.71, "Ti5": 0.56}, "mean_basin_volumes_Å3": {"Ti": 14.8, "Pd": 25.9, "In": 27.9}}, "ground_state": {"method": "r²SCAN", "program": "our DFT code", "energy_above_hull_meV_per_atom": 45, "magnetic_order": "ferrimagnetic", "kind_of_order_is_decided_in_this_method": false}, "notes_on_the_results": {"notes": ["The remaining notes are on the crystal's structure and ground state.", "The magnetic order is undecided, since the runs disagree on how the lowest states rank."]}, "run_times": {"this_property": ["Our DFT code, r²SCAN single point with Bader charges (16 atoms, 726 k-points, spin-polarised): 48 s on 16 vCPUs (AMD EPYC)."]}}